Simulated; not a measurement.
{"material": "amorphous SiO₂/largely crystalline HfO₂ with an oxide layer of 75% Zr and 25% Sc", "family": "dipole layers between amorphous silica and largely crystalline hafnia", "design": {"dopant": "Zr", "codopant": "Sc", "share": 25}, "added_cations_1e14_per_cm2": {"Sc": 1.81, "Zr": 5.44}, "method": "Learned potentials made this structure. NEP89 quenched the two films, and PET-MAD relaxed them, and then, with every mass set to 25 u, melted the middle of the stack at 5000 K, held it at 3200 K for 4.5 ps, cooled it to 1400 K in 9 ps and then to 100 K, and relaxed it. r²SCAN at 500 eV (PAW, Γ point, dipole correction) then relaxed it for up to 12 steps, towards 0.12 eV/Å. Atoms tagged 0 stayed where the potentials put them, and those tagged 2 moved as one body. The undoped stacks' and crystalline oxides' values were calculated beforehand in the DFT code, with the same PAW files. A threshold shift is the vacuum step of a blank, which is the same stack with a layer of HfO₂, less this stack's.", "check_against_measurements": "This method missed its check: for six elements, differences between mean shifts were 0.32 V off, where 0.25 was allowed and predicting no change gives 0.44. That supports a large change's direction, and not its size. The other quantities are unchecked. Measured with Sc alone, in other stacks: −0.05 V for a whole film of its oxide, with fixed charge taken out (Adachi et al., ECS Transactions 11(4), 157, 2007). No measured shift was compared for Zr.", "limits": "There is no silicon channel, gate metal or fixed charge, and the layer was put at the interface by hand. The potentials have no explicit long-range electrostatics. PET-MAD's energies favour large dipoles more than r²SCAN's do, so it probably exaggerates differences between layers. The slab's free faces can set its gap. The melt's height is fixed by an assumed volume for each oxide, which the added thickness mostly repeats.", "note": "This is one small glass. Its step scatters from glass to glass by 0.6 to 1.2 V, depending on the layer, so only the mean of many is a prediction. A state's shares are as the DFT code divides it among the atoms, and another division would give other shares.", "zero_of_the_shifts": "The blank only adds HfO₂ to HfO₂, which should shift nothing, yet its vacuum step lies 0.26 ± 0.05 V from that of the stack with no layer, for an unknown cause. So the zero of these shifts is unsure by about that much, and those from the blank were mostly more negative than the measured ones. This layer's mean shift is negative from the blank and positive from the stack with no layer, so the calculation doesn't show which way it moves a threshold.", "threshold_shift_of_all_cells_V": {"mean": -0.095, "standard_error": 0.066, "cells": 127, "mean_from_the_stack_with_no_layer": 0.167}, "r2SCAN": {"vacuum_step_hafnia_less_silica_eV": -2.189, "slab_gap_eV": 3.591, "highest_filled_state_shares": {"O": 0.94, "Si": 0.03, "Hf": 0.0, "Sc": 0.01, "Zr": 0.01}, "lowest_empty_state_shares": {"O": 0.44, "Si": 0.0, "Hf": 0.55, "Sc": 0.0, "Zr": 0.01}, "threshold_shift_V": 1.087, "largest_force_left_eV_per_angstrom": 0.107, "dopants": {"Sc": {"effective_coordination_number": 4.72, "oxygen_bond_angstrom": 2.063, "share_of_its_oxygens_on_Si": 0.64, "share_of_its_oxygens_on_Hf": 0.27}, "Zr": {"effective_coordination_number": 5.13, "oxygen_bond_angstrom": 2.073, "share_of_its_oxygens_on_Si": 0.12, "share_of_its_oxygens_on_Hf": 0.76}}, "Si_O_Si_bridges": 44, "oxygens_on_one_Si": 8, "O_O_bonds": 0}, "structure_from_the_learned_potentials": {"cell_angstrom": [10.5, 10.5, 29.0], "elements": "O Si O Si O O Si Si O Si O Si O O O O Si O O O O Si Si O O O Si O O O O O Si O O O O Si O O O O Si O O Si Si Si O O O Si O O Si O O O O O O Si Si O O O O O Si Si Si Si O O O O O Hf O Hf O Hf O O O O Hf O O O Hf O O O Hf Hf O O O O O Hf O O O Hf O O O O O Hf Hf Hf Hf Hf Hf O O Hf O O O O Hf Hf O Hf O O Hf O Hf O O O O Hf Hf Hf O O O O O O O O Sc Zr Zr O Zr Zr O O O O Zr O O O Zr Sc O O O", "tags": "11000111100000111010100001100110101010001001010000001100100111111111110012121112111122121221121111122122122212211212212221221212222211112212121111111111111111111111111", "positions_angstrom": [[2.639, 10.246, 13.232], [7.219, 1.446, 12.51], [5.775, 4.204, 5.596], [0.482, 7.724, 6.239], [7.397, 4.171, 7.606], [2.866, 3.764, 10.038], [5.826, 0.907, 10.1], [4.256, 7.831, 11.829], [7.656, 2.878, 11.913], [7.151, 4.893, 6.159], [1.87, 5.605, 8.474], [2.647, 4.184, 8.485], [4.549, 8.046, 6.497], [10.038, 4.964, 7.47], [6.603, 2.25, 9.579], [6.91, 5.093, 10.547], [6.281, 6.48, 9.942], [0.224, 9.252, 5.695], [7.524, 7.63, 9.843], [6.677, 8.81, 7.61], [5.813, 1.057, 11.728], [1.114, 0.074, 6.147], [10.056, 5.0, 5.839], [2.691, 8.866, 8.4], [0.391, 0.531, 7.515], [0.521, 6.072, 12.627], [2.269, 3.564, 11.524], [0.072, 7.45, 7.814], [1.223, 1.496, 5.366], [10.157, 6.098, 9.944], [0.477, 0.62, 12.36], [8.544, 4.627, 5.335], [3.32, 9.812, 9.616], [0.797, 4.043, 5.359], [2.72, 2.087, 12.005], [3.434, 2.932, 5.65], [6.825, 10.167, 9.846], [5.918, 7.465, 7.128], [4.088, 4.281, 7.749], [10.306, 6.548, 5.357], [6.038, 9.045, 15.244], [8.363, 1.619, 7.7], [0.286, 5.98, 8.495], [0.643, 3.654, 11.487], [2.669, 10.062, 6.2], [7.405, 4.46, 11.987], [9.507, 0.617, 8.323], [7.537, 9.067, 8.955], [5.611, 6.534, 8.42], [2.092, 7.518, 6.187], [8.942, 9.605, 8.427], [4.738, 3.371, 6.553], [8.402, 0.419, 12.126], [9.805, 0.997, 9.903], [7.131, 2.637, 8.09], [1.788, 3.089, 7.612], [8.912, 5.071, 12.072], [5.706, 2.26, 7.323], [6.842, 6.506, 6.191], [8.052, 7.609, 12.922], [4.403, 0.545, 9.358], [9.752, 0.122, 11.295], [2.111, 6.114, 13.097], [5.218, 6.744, 11.115], [2.733, 4.649, 12.658], [4.136, 8.892, 10.624], [4.789, 8.435, 13.186], [2.12, 10.487, 10.474], [2.095, 0.604, 11.97], [10.351, 4.556, 12.577], [1.808, 2.898, 5.975], [3.081, 8.616, 6.835], [10.4, 3.867, 14.008], [2.03, 9.046, 23.661], [0.222, 3.028, 17.87], [5.53, 9.043, 23.657], [3.812, 8.563, 18.264], [0.089, 6.892, 19.451], [0.22, 5.62, 17.827], [3.781, 2.646, 23.223], [9.99, 1.052, 15.253], [3.532, 1.784, 19.504], [8.942, 8.144, 19.503], [6.264, 6.29, 15.648], [3.783, 4.116, 21.832], [7.282, 4.114, 21.842], [7.17, 1.322, 19.52], [2.039, 6.602, 23.606], [1.996, 0.302, 19.952], [0.28, 4.118, 21.845], [7.28, 2.641, 23.228], [1.681, 8.182, 19.614], [6.002, 10.023, 19.99], [9.03, 6.602, 23.613], [2.111, 9.585, 18.038], [3.42, 7.103, 19.564], [7.489, 0.565, 17.656], [7.048, 4.923, 17.787], [1.936, 5.631, 19.953], [2.034, 3.794, 23.653], [7.284, 1.389, 21.642], [5.743, 6.378, 17.612], [3.789, 6.644, 21.647], [0.273, 1.392, 21.647], [0.248, 8.227, 17.488], [5.533, 5.233, 22.13], [0.278, 9.364, 21.848], [7.283, 6.642, 21.651], [3.732, 3.237, 18.085], [3.779, 9.364, 21.841], [9.028, 3.793, 23.661], [0.421, 7.226, 15.669], [3.612, 2.311, 16.244], [3.782, 7.895, 23.234], [0.943, 10.401, 14.575], [0.28, 7.897, 23.241], [9.03, 5.234, 22.137], [8.73, 2.692, 19.377], [5.532, 1.35, 23.593], [7.28, 7.894, 23.237], [3.779, 1.389, 21.642], [9.004, 0.205, 19.974], [7.282, 9.361, 21.843], [5.532, 6.6, 23.607], [0.161, 1.612, 19.48], [0.279, 2.646, 23.231], [5.486, 2.226, 19.697], [5.531, 10.478, 22.124], [0.282, 6.644, 21.656], [9.028, 9.045, 23.665], [2.029, 10.481, 22.13], [5.528, 3.792, 23.654], [6.914, 8.172, 19.933], [0.214, 0.253, 17.982], [6.889, 7.994, 17.964], [2.03, 6.447, 14.669], [2.029, 1.354, 23.598], [9.029, 10.481, 22.131], [8.992, 4.312, 18.199], [2.033, 5.234, 22.131], [3.19, 0.839, 17.734], [9.026, 1.351, 23.604], [9.196, 5.402, 19.963], [5.515, 6.712, 19.767], [9.117, 6.478, 15.508], [5.352, 3.328, 15.808], [6.72, 4.729, 13.416], [1.844, 2.896, 19.768], [9.381, 7.238, 11.406], [0.246, 2.829, 15.683], [6.934, 4.333, 15.405], [8.698, 3.593, 16.227], [2.038, 4.343, 18.212], [7.66, 7.707, 14.771], [4.766, 0.7, 15.535], [0.055, 8.618, 14.401], [1.98, 1.605, 15.191], [2.079, 3.839, 16.235], [9.079, 9.537, 17.866], [9.927, 9.059, 11.066], [8.424, 9.325, 15.966], [3.708, 5.896, 17.974], [6.794, 0.288, 15.719], [4.066, 9.481, 14.702], [7.097, 1.459, 14.115], [2.219, 9.368, 15.899], [2.793, 7.192, 12.127]]}, "structure_after_r2SCAN": {"cell_angstrom": [10.5, 10.5, 29.0], "elements": "O Si O Si O O Si Si O Si O Si O O O O Si O O O O Si Si O O O Si O O O O O Si O O O O Si O O O O Si O O Si Si Si O O O Si O O Si O O O O O O Si Si O O O O O Si Si Si Si O O O O O Hf O Hf O Hf O O O O Hf O O O Hf O O O Hf Hf O O O O O Hf O O O Hf O O O O O Hf Hf Hf Hf Hf Hf O O Hf O O O O Hf Hf O Hf O O Hf O Hf O O O O Hf Hf Hf O O O O O O O O Sc Zr Zr O Zr Zr O O O O Zr O O O Zr Sc O O O", "tags": "11000111100000111010100001100110101010001001010000001100100111111111110012121112111122121221121111122122122212211212212221221212222211112212121111111111111111111111111", "positions_angstrom": [[2.588, 10.218, 13.094], [7.233, 1.519, 12.419], [5.775, 4.204, 5.596], [0.482, 7.724, 6.239], [7.397, 4.171, 7.606], [2.92, 3.775, 10.026], [5.819, 0.903, 10.07], [4.217, 7.793, 11.772], [7.767, 2.889, 11.759], [7.151, 4.893, 6.159], [1.87, 5.605, 8.474], [2.647, 4.184, 8.485], [4.549, 8.046, 6.497], [10.038, 4.964, 7.47], [6.596, 2.245, 9.565], [6.885, 5.056, 10.392], [6.278, 6.482, 9.909], [0.224, 9.252, 5.695], [7.526, 7.627, 9.827], [6.677, 8.81, 7.61], [5.81, 1.104, 11.694], [1.114, 0.074, 6.147], [10.056, 5.0, 5.839], [2.691, 8.866, 8.4], [0.391, 0.531, 7.515], [0.464, 6.099, 12.561], [2.246, 3.591, 11.475], [0.072, 7.45, 7.814], [1.223, 1.496, 5.366], [10.145, 6.107, 9.933], [0.444, 0.669, 12.278], [8.544, 4.627, 5.335], [3.318, 9.823, 9.593], [0.797, 4.043, 5.359], [2.671, 2.115, 11.972], [3.434, 2.932, 5.65], [6.816, 10.155, 9.854], [5.918, 7.465, 7.128], [4.088, 4.281, 7.749], [10.306, 6.548, 5.357], [5.891, 9.139, 15.157], [8.363, 1.619, 7.7], [0.286, 5.98, 8.495], [0.628, 3.717, 11.316], [2.669, 10.062, 6.2], [7.387, 4.446, 11.819], [9.507, 0.617, 8.323], [7.537, 9.067, 8.955], [5.611, 6.534, 8.42], [2.092, 7.518, 6.187], [8.942, 9.605, 8.427], [4.738, 3.371, 6.553], [8.374, 0.422, 12.116], [9.775, 1.039, 9.888], [7.131, 2.637, 8.09], [1.788, 3.089, 7.612], [8.848, 5.139, 11.966], [5.706, 2.26, 7.323], [6.842, 6.506, 6.191], [7.926, 7.658, 12.772], [4.408, 0.541, 9.322], [9.71, 0.148, 11.254], [2.053, 6.142, 13.031], [5.204, 6.726, 11.067], [2.662, 4.659, 12.64], [4.117, 8.923, 10.631], [4.734, 8.32, 13.162], [2.099, 10.536, 10.384], [2.062, 0.633, 11.878], [10.297, 4.595, 12.394], [1.808, 2.898, 5.975], [3.081, 8.616, 6.835], [10.297, 3.843, 13.79], [1.919, 9.27, 23.338], [0.125, 3.226, 17.613], [5.42, 9.268, 23.334], [3.754, 8.762, 18.04], [-0.023, 7.104, 19.126], [0.146, 5.83, 17.467], [3.67, 2.871, 22.9], [9.882, 1.052, 15.088], [3.454, 1.998, 19.199], [8.808, 8.364, 19.203], [6.112, 6.327, 15.373], [3.672, 4.34, 21.509], [7.172, 4.339, 21.518], [7.074, 1.551, 19.217], [1.928, 6.827, 23.282], [1.908, 0.512, 19.665], [0.169, 4.343, 21.521], [7.169, 2.866, 22.904], [1.584, 8.368, 19.334], [5.905, 10.227, 19.666], [8.919, 6.826, 23.289], [2.042, 9.767, 17.798], [3.316, 7.267, 19.255], [7.405, 0.748, 17.39], [6.939, 4.997, 17.51], [1.809, 5.822, 19.636], [1.923, 4.019, 23.33], [7.174, 1.614, 21.318], [5.622, 6.437, 17.326], [3.678, 6.868, 21.324], [0.162, 1.617, 21.323], [0.107, 8.392, 17.242], [5.422, 5.458, 21.806], [0.167, 9.589, 21.524], [7.172, 6.867, 21.327], [3.649, 3.422, 17.766], [3.668, 9.588, 21.517], [8.918, 4.018, 23.338], [0.246, 7.211, 15.525], [3.498, 2.414, 15.944], [3.671, 8.12, 22.911], [0.835, 10.41, 14.406], [0.169, 8.122, 22.918], [8.92, 5.458, 21.814], [8.633, 2.906, 19.096], [5.421, 1.574, 23.27], [7.17, 8.119, 22.914], [3.668, 1.614, 21.318], [8.918, 0.428, 19.664], [7.172, 9.586, 21.52], [5.421, 6.824, 23.284], [0.07, 1.825, 19.187], [0.168, 2.87, 22.908], [5.398, 2.455, 19.401], [5.421, 10.702, 21.801], [0.172, 6.869, 21.332], [8.918, 9.27, 23.342], [1.918, 10.706, 21.807], [5.417, 4.016, 23.331], [6.779, 8.344, 19.589], [0.16, 0.459, 17.701], [6.753, 8.052, 17.652], [1.954, 6.527, 14.587], [1.918, 1.578, 23.275], [8.918, 10.706, 21.808], [8.898, 4.494, 17.884], [1.923, 5.459, 21.808], [3.143, 0.998, 17.469], [8.916, 1.576, 23.281], [9.1, 5.627, 19.629], [5.401, 6.823, 19.482], [8.915, 6.534, 15.343], [5.265, 3.388, 15.577], [6.595, 4.692, 13.181], [1.764, 3.101, 19.47], [9.333, 7.282, 11.352], [0.132, 2.844, 15.462], [6.846, 4.366, 15.156], [8.609, 3.661, 15.988], [1.956, 4.512, 17.886], [7.468, 7.799, 14.597], [4.64, 0.8, 15.249], [-0.043, 8.632, 14.253], [1.852, 1.662, 14.95], [1.956, 3.923, 15.94], [9.014, 9.758, 17.58], [9.913, 9.096, 11.018], [8.282, 9.449, 15.734], [3.569, 6.068, 17.653], [6.648, 0.412, 15.524], [3.958, 9.5, 14.566], [7.072, 1.663, 14.012], [2.144, 9.469, 15.734], [2.737, 7.167, 12.006]]}, "run_times": ["melt and quench of 2 cells with the learned potential PET-MAD, 64 runs (167 atoms): 2,352 to 5,204 s each on 4 vCPUs (AMD EPYC, Intel Xeon).", "r²SCAN relaxation, 128 runs (167 atoms): 99 to 1,208 s each on 16 vCPUs (AMD EPYC, Intel Xeon).", "HSE06 single point, 4 runs (167 atoms): 460 to 646 s each on 16 vCPUs (AMD EPYC)."]}